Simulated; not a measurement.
{"formula": "AlPO4", "space_group": "P2/c", "property": "phonon spectrum", "method": {"name": "harmonic phonons by finite displacements in r²SCAN", "program": "The DFT code for the forces and phonopy 4.13 for the dynamical matrices, with our own scripts for the force constants, their interpolation and the sums", "known_error": "In our tests of r²SCAN on insulators without moments, the highest optical frequency at Γ, without any longitudinal shift, was typically 1.3% from the measured one (91 crystals) and the entropy at 298 K 1.2% (62), with nine in ten within about 6 and 4%, but one soft polar mode was 30% too low. Those tests had phonopy's usual interpolation, and not this one, which hasn't been tested against measurement. It's least sure for the softest sound waves, which it can make too stiff or too soft, and so for the displacements, above all in layers, chains or molecules."}, "notes": ["The force constants are from frozen waves at 8 distinct wavevectors, on a superlattice that is at least 9 Å across.", "The LO–TO splitting is from Born charges and ε∞ found by perturbation theory with r²SCAN.", "The optical frequencies at Γ are without the shift of the longitudinal modes.", "On a superlattice under 10 Å across the displacements may be off by 5% or more, since it has few of the long waves on which they rest.", "The sums over the modes are given whether or not the crystal survives to each temperature, and leave out anharmonicity and thermal expansion.", "An instability between the calculated wavevectors could be missed, as could a weak one to a uniform strain.", "The Debye temperature is that of a Debye spectrum with the same mean frequency, and can lie far from the usual one, which rests on the sound waves.", "Wavevectors q are in the reciprocal axes of the conventional cell.", "The remaining notes are on the crystal's structure and ground state.", "The gap in r²SCAN is typically 20 to 30% too narrow, by our tests."], "values": {"has_imaginary_modes": false, "highest_frequency_cm-1": 1261, "optical_frequencies_at_gamma_cm-1": [62, 72, 77, 96, 110, 111, 111, 116, 122, 128, 132, 137, 141, 153, 160, 160, 178, 179, 189, 196, 196, 209, 217, 223, 226, 234, 239, 246, 256, 266, 289, 317, 338, 344, 353, 358, 359, 363, 378, 387, 391, 405, 417, 428, 428, 429, 438, 440, 442, 445, 453, 466, 469, 472, 480, 483, 491, 500, 533, 538, 554, 564, 573, 639, 647, 647, 648, 649, 685, 706, 709, 713, 724, 728, 728, 736, 739, 748, 748, 749, 764, 1085, 1085, 1087, 1093, 1097, 1104, 1104, 1104, 1108, 1109, 1109, 1113, 1116, 1123, 1127, 1132, 1133, 1134, 1139, 1186, 1216, 1226, 1229, 1243], "highest_longitudinal_frequency_at_gamma_cm-1": 1261, "frequencies_at_zone_boundary_cm-1": {"q = (0, 1/2, 0)": [49, 53, 84, 86, 92, 93, 94, 96, 101, 102, 121, 127, 129, 146, 146, 152, 166, 172, 173, 182, 188, 188, 197, 213, 214, 222, 233, 234, 236, 255, 264, 268, 278, 291, 294, 317, 331, 345, 359, 371, 376, 379, 403, 408, 409, 410, 418, 423, 423, 434, 435, 444, 450, 451, 462, 462, 466, 466, 478, 485, 486, 490, 553, 555, 556, 602, 617, 624, 627, 651, 688, 689, 703, 703, 718, 723, 734, 739, 744, 758, 763, 763, 767, 769, 1089, 1089, 1091, 1098, 1102, 1104, 1111, 1113, 1114, 1114, 1116, 1120, 1123, 1126, 1136, 1138, 1140, 1143, 1167, 1193, 1209, 1213, 1215, 1248], "q = (0, 0, 1/2)": [50, 50, 66, 66, 90, 90, 96, 96, 106, 106, 122, 122, 127, 127, 135, 135, 148, 148, 160, 160, 183, 183, 204, 204, 213, 213, 224, 224, 236, 236, 246, 246, 286, 286, 318, 318, 340, 340, 361, 361, 374, 374, 403, 403, 415, 415, 432, 432, 436, 436, 447, 447, 454, 454, 455, 455, 488, 488, 496, 496, 525, 525, 541, 541, 560, 560, 630, 630, 647, 647, 689, 689, 704, 704, 718, 718, 732, 732, 745, 745, 749, 749, 751, 751, 1084, 1084, 1090, 1090, 1103, 1103, 1107, 1107, 1110, 1110, 1116, 1116, 1123, 1123, 1129, 1129, 1136, 1136, 1205, 1205, 1222, 1222, 1246, 1246], "q = (1/2, 0, 0)": [51, 54, 54, 61, 77, 78, 80, 81, 103, 113, 113, 117, 125, 134, 136, 140, 149, 154, 168, 175, 193, 194, 195, 206, 208, 210, 223, 223, 231, 244, 246, 257, 268, 284, 332, 340, 342, 344, 354, 367, 368, 372, 384, 393, 408, 417, 423, 430, 431, 437, 440, 442, 446, 462, 468, 472, 479, 480, 481, 492, 534, 535, 536, 547, 580, 586, 608, 626, 637, 664, 685, 694, 706, 709, 713, 721, 732, 733, 735, 740, 744, 747, 756, 762, 1081, 1090, 1092, 1094, 1098, 1105, 1106, 1106, 1107, 1109, 1113, 1118, 1121, 1122, 1127, 1132, 1139, 1140, 1184, 1217, 1222, 1238, 1239, 1242], "q = (1/2, 1/2, 0)": [58, 61, 65, 66, 72, 79, 93, 98, 115, 118, 118, 139, 145, 155, 157, 163, 164, 166, 177, 178, 179, 181, 198, 202, 213, 214, 219, 243, 253, 256, 260, 269, 278, 278, 285, 335, 341, 350, 352, 376, 377, 382, 390, 398, 410, 414, 421, 426, 427, 430, 438, 443, 448, 450, 455, 463, 467, 470, 478, 482, 486, 489, 554, 565, 572, 572, 605, 627, 642, 657, 678, 693, 702, 704, 719, 726, 736, 739, 740, 747, 763, 765, 770, 772, 1088, 1090, 1095, 1097, 1100, 1105, 1110, 1112, 1113, 1116, 1117, 1118, 1125, 1126, 1135, 1139, 1140, 1141, 1167, 1180, 1213, 1217, 1227, 1239], "q = (0, 1/2, 1/2)": [62, 62, 70, 70, 92, 92, 112, 112, 117, 117, 119, 119, 137, 137, 152, 152, 164, 164, 175, 175, 189, 189, 199, 199, 213, 213, 225, 225, 252, 252, 266, 266, 268, 268, 325, 325, 351, 351, 356, 356, 368, 368, 395, 395, 420, 420, 426, 426, 432, 432, 441, 441, 450, 450, 460, 460, 470, 470, 487, 487, 503, 503, 507, 507, 592, 592, 639, 639, 646, 646, 673, 673, 696, 696, 722, 722, 738, 738, 752, 752, 764, 764, 768, 768, 1088, 1088, 1094, 1094, 1108, 1108, 1111, 1111, 1114, 1114, 1118, 1118, 1127, 1127, 1132, 1132, 1143, 1143, 1186, 1186, 1200, 1200, 1236, 1236], "q = (1/2, 0, 1/2)": [66, 66, 70, 70, 75, 75, 77, 77, 102, 102, 117, 117, 135, 135, 150, 150, 155, 155, 166, 166, 178, 178, 198, 198, 212, 212, 219, 219, 231, 231, 262, 262, 294, 294, 300, 300, 341, 341, 363, 363, 375, 375, 404, 404, 415, 415, 429, 429, 433, 433, 447, 447, 453, 453, 457, 457, 483, 483, 505, 505, 522, 522, 544, 544, 566, 566, 610, 610, 654, 654, 694, 694, 709, 709, 715, 715, 737, 737, 740, 740, 747, 747, 755, 755, 1084, 1084, 1090, 1090, 1103, 1103, 1106, 1106, 1110, 1110, 1116, 1116, 1124, 1124, 1127, 1127, 1138, 1138, 1202, 1202, 1226, 1226, 1242, 1242], "q = (1/2, 1/2, 1/2)": [82, 82, 85, 85, 97, 97, 106, 106, 107, 107, 112, 112, 133, 133, 139, 139, 155, 155, 182, 182, 192, 192, 205, 205, 223, 223, 229, 229, 246, 246, 262, 262, 272, 272, 316, 316, 338, 338, 368, 368, 376, 376, 390, 390, 422, 422, 428, 428, 436, 436, 441, 441, 445, 445, 460, 460, 474, 474, 481, 481, 491, 491, 529, 529, 573, 573, 640, 640, 654, 654, 672, 672, 703, 703, 716, 716, 740, 740, 753, 753, 759, 759, 772, 772, 1090, 1090, 1093, 1093, 1108, 1108, 1111, 1111, 1114, 1114, 1118, 1118, 1126, 1126, 1135, 1135, 1142, 1142, 1175, 1175, 1218, 1218, 1228, 1228]}, "dispersion_cm-1": {"(ζ, 0, 0)": {"ζ = 0": [0, 0, 0, 62, 72, 77, 96, 110, 111, 111, 116, 122, 128, 132, 137, 141, 153, "…", 1216, 1226, 1229, 1243, 1243], "ζ = 1/4*": [25, 27, 43, 73, 77, 78, 83, 92, 105, 109, 117, 121, 129, 136, 137, "…", 1217, 1223, 1233, 1242, 1243], "ζ = 1/2": [51, 53, 54, 61, 77, 78, 80, 81, 103, 113, 113, 117, 125, 134, 136, "…", 1217, 1221, 1238, 1239, 1242]}, "(0, ζ, 0)": {"ζ = 0": [0, 0, 0, 62, 72, 77, 96, 110, 111, 111, 116, 125, 128, 132, 137, 141, 153, "…", 1216, 1226, 1229, 1242, 1261], "ζ = 1/4*": [34, 52, 69, 71, 72, 100, 102, 107, 111, 112, 128, 129, 130, 131, 146, "…", 1207, 1209, 1220, 1228, 1255], "ζ = 1/2": [49, 53, 84, 86, 92, 93, 94, 96, 101, 102, 121, 127, 129, 146, 146, "…", 1193, 1209, 1213, 1215, 1248]}, "(0, 0, ζ)": {"ζ = 0": [0, 0, 0, 62, 72, 77, 96, 110, 111, 112, 116, 122, 128, 132, 137, 141, 153, "…", 1216, 1226, 1229, 1243, 1248], "ζ = 1/4*": [23, 34, 47, 72, 73, 90, 93, 104, 105, 116, 119, 123, 129, 133, 133, 139, "…", 1218, 1219, 1227, 1244, 1248], "ζ = 1/2": [50, 50, 66, 66, 90, 90, 96, 96, 106, 106, 122, 122, 127, 127, 135, 135, 148, 148, 160, 160, 183, 183, 204, 204, 213, 213, 224, 224, 236, 236, "…", 1129, 1129, 1136, 1136, 1205, 1205, 1222, 1222, 1246, 1246]}}, "density_of_states": {"bin_width_cm-1": 100, "percent_of_modes": [7, 15, 10, 8, 16, 5, 6, 11, 0, 0, 4, 14, 4]}, "mean_frequency_cm-1": 552, "mean_frequency_by_element_cm-1": {"Al": 485, "P": 666, "O": 540}, "debye_temperature_of_the_mean_frequency_K": 1059, "widest_gap_cm-1": 309, "branch_groups": [{"branches": 84, "range_cm-1": [0, 772], "kinetic_energy_percent": {"O": 65, "Al": 21, "P": 15}}, {"branches": 24, "range_cm-1": [1081, 1261], "kinetic_energy_percent": {"O": 74, "P": 24}}], "zero_point_energy_meV_per_atom": 102.7, "vibrational_free_energy_meV_per_atom": {"50 K": 103, "100 K": 101, "200 K": 94, "298 K": 82, "600 K": 15, "1000 K": -124}, "vibrational_entropy_J_per_K_mol_atoms": {"50 K": 1.1, "100 K": 3.8, "200 K": 9.5, "298 K": 14.7, "600 K": 27.4, "1000 K": 38.7}, "isochoric_heat_capacity_J_per_K_mol_atoms": {"50 K": 2.3, "100 K": 5.7, "200 K": 11.2, "298 K": 15.0, "600 K": 20.8, "1000 K": 23.2}, "isochoric_specific_heat_at_298_K_J_per_g_K": 0.736, "mean_on_site_force_constant_N_per_m": {"Al": 469, "P": 1090, "O": 413}, "rms_displacement_along_one_axis_at_298_K_Å": {"Al": 0.085, "P": 0.084, "O": 0.113}, "rms_displacement_along_one_axis_at_0_K_Å": {"Al": 0.046, "P": 0.042, "O": 0.062}, "rms_displacement_by_axis_at_298_K_Å": {"Al": {"a": 0.081, "b": 0.088, "c": 0.087}, "P": {"a": 0.08, "b": 0.086, "c": 0.087}, "O": {"a": 0.109, "b": 0.114, "c": 0.117}}}, "measured": ["Measured on AlPO4 (α-quartz type, P3121): Debye temperature 492.5 K (298 K, from elastic constants, ultrasonic pulse).", "Measured on AlPO4 (phase not stated): heat capacity 93.2 J/(mol K) (single crystal, 298 K).", "Measured on AlPO4 (P3121): heat capacity 93.18 J/(mol K) (298.15 K, evaluated compilation).", "Measured on AlPO4 (berlinite, P3121): standard entropy 90.8 J/(mol K) (298.15 K).", "Measured on AlPO4 (P3221): standard entropy 90.78 J/(mol K) (298.15 K, low-temperature calorimetry).", "Measured on AlPO4 (hexagonal, P3121): standard entropy 91 J/(mol K) (298.15 K)."], "structure": {"cell": {"a": 10.88, "b": 4.872, "c": 8.74, "beta": 90.26}, "sites": [["Al", "2e", 0, 0.0372, 0.25], ["Al", "4g", 0.3342, 0.2446, 0.9844], ["P", "2f", 0.5, 0.4623, 0.25], ["P", "4g", 0.1668, 0.2605, 0.5154], ["O", "4g", 0.0689, 0.2374, 0.3904], ["O", "4g", 0.1145, 0.1649, 0.6683], ["O", "4g", 0.205, 0.4395, 0.0307], ["O", "4g", 0.2809, 0.0916, 0.4731], ["O", "4g", 0.3977, 0.3546, 0.8127], ["O", "4g", 0.4473, 0.2777, 0.1247]], "relaxed_in": "r²SCAN", "starting_structure": "a measured one from the Crystallography Open Database"}, "ground_state": {"method": "r²SCAN", "program": "dft", "energy_above_hull_meV_per_atom": 0, "magnetic_order": "none"}, "notes_on_the_results": {"notes": ["For the interpolation, each force constant, apart from the dipoles' part, which is summed by Ewald's method, is shared among its pair's periodic images, with weights that fall as the seventh power of their distance, and the shares are then adjusted to meet Born and Huang's conditions of rotational invariance and zero stress. That leaves the modes at the superlattice's own wavevectors as they were calculated.", "The zone's boundary is listed only where a wave doubles the cell. The softest mode there has 63% of its kinetic energy on O, 21% on P and 15% on Al. O moves furthest.", "The dispersion's lines are in the reciprocal axes of the conventional cell, and run from Γ up to the wave that doubles the primitive cell. A point with * is interpolated, which is least sure for the lowest branches, and can make a real mode imaginary, or an imaginary one real. At ζ = 0 the longitudinal modes have their shift for that direction. On a superlattice under 10 Å across, a low mode with * can be off by half or more, as one was in our test of HfVGe. Only the lowest and the highest modes are listed, and … stands for the rest."]}, "run_times": {"this_property": ["r²SCAN single point, 247 runs: from 6 s (36 atoms, 32 k-points) to 27 s (72 atoms, 16 k-points) on 16 vCPUs (AMD EPYC), summing to 73 min.", "r²SCAN DFPT permittivity and Born charges with their ground state (36 atoms, 24 k-points, further k-points of its own for the field's response): 27 s on 16 vCPUs (AMD EPYC).", "phonopy, phonon spectrum and thermal properties from given force constants (36 atoms): 13 s on 4 vCPUs (AMD EPYC).", "phonopy, phonon spectrum and thermal properties from given force constants (36 atoms): 2.1 min on 1 vCPU (Intel Xeon).", "phonopy, phonon density of states from given force constants (36 atoms): 31 s on 1 vCPU (Intel Xeon).", "phonopy, phonon dispersion from given force constants (36 atoms): 2 s on 1 vCPU (Intel Xeon).", "Together these used 20 vCPU-hours."]}}